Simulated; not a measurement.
{"formula": "Tl2Te2O5", "space_group": "P2_1/c", "property": "band gap under pressure", "method": {"name": "r²SCAN+rVV10, from cells of slightly less and more volume with the shape and atoms relaxed, at 0 K", "program": "dft", "known_error": "In our tests of r²SCAN on nine mostly stiff crystals without moments, the gap's dE/d ln V was on average 1.0 eV from the measured one and its dE/dP 7 meV per GPa, though a soft crystal's error per GPa can be many times that."}, "notes": ["Its molecules, chains or layers are only weakly bound to one another, so the modulus, and any slope per GPa, is rough.", "The slopes leave out spin–orbit coupling, which can change them.", "The remaining notes are on the crystal's structure and ground state.", "The gap in r²SCAN+rVV10 is typically 20 to 30% too narrow, by our tests.", "With spin–orbit coupling a gap in r²SCAN+rVV10 is usually too narrow, so it needn't be nearer the real one than the gap without."], "caution": "The crystal's structure or ground state is in some doubt; see the notes after the results.", "structure": {"cell": {"a": 7.089, "b": 12.042, "c": 8.392, "beta": 115.87}, "sites": [["Tl", "4e", 0.009, 0.2125, 0.2773], ["Tl", "4e", 0.273, 0.5544, 0.0121], ["Te", "4e", 0.2823, 0.0297, 0.0036], ["Te", "4e", 0.4443, 0.2044, 0.7111], ["O", "4e", 0.2197, 0.173, 0.0956], ["O", "4e", 0.2272, 0.1274, 0.7376], ["O", "4e", 0.3814, 0.1548, 0.4811], ["O", "4e", 0.3764, 0.5462, 0.729], ["O", "4e", 0.4445, 0.5937, 0.4263]], "relaxed_in": "r²SCAN+rVV10", "starting_structure": "a calculated one from the Materials Project"}, "values": {"gap_slope_with_pressure_meV_per_GPa": -105, "gap_slope_with_log_volume_eV": 2.45, "least_direct_gap_slope_with_log_volume_eV": 2.49, "hydrostatic_bulk_modulus_GPa": 23.3}, "ground_state": {"method": "r²SCAN+rVV10", "program": "dft", "energy_above_hull_meV_per_atom": 0, "band_gap_eV": 2.81, "band_gap_with_spin_orbit_eV": 2.69, "magnetic_order": "none"}, "notes_on_the_results": {"notes": ["With 2% less and more volume (steps of 0.02 in ln V), and the shape and atoms relaxed, the pressure changes by +0.51 and −0.42 GPa, which is a bulk modulus of 23.3 GPa. Each 1% of volume changes a by 0.45%, b by 0.18% and c by 0.29%, and the angles too.", "The r²SCAN+rVV10 gap changes by −49 meV when squeezed and by +49 meV when stretched, so dE/d ln V is 2.45 eV and dE/dP is −105.4 meV per GPa.", "The least direct gap changes by −50 meV when squeezed and by +49 meV when stretched, so its dE/d ln V is 2.49 eV and its dE/dP is −107.0 meV per GPa.", "The remaining notes are on the crystal's structure and ground state.", "The ground state's band edges weren't searched for again with spin–orbit coupling, so its gap with that may be too wide."]}, "run_times": {"this_property": ["r²SCAN+rVV10 relaxation in a fixed cell, 9 runs (36 atoms, 72 k-points): from 20 s (1 step) to 89 s (9 steps) on 16 vCPUs (AMD EPYC), summing to 7.4 min.", "r²SCAN+rVV10 single point with band energies, 3 runs (36 atoms, 20 k-points, bands at 21 k-points): 17 to 21 s each on 16 vCPUs (Intel Xeon), summing to 58 s.", "Together these used 2.2 vCPU-hours."]}}